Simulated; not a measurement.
{"formula": "Hf2Pd3Pt3", "space_group": "Pmmm", "property": "Bader charges", "method": {"name": "r²SCAN, with Bader's analysis of the density", "program": "our DFT code", "known_error": "In our tests on over 100 crystals, our DFT code's and VASP's mean charges of an element differed by 0.01 e in the median, and by about 0.3 e at most, in perchlorates, where our DFT code's match a calculation with all the electrons."}, "notes": ["Sites are numbered by element in the order of the structure's list, and are given only where an element's atoms differ by 0.05 e or more.", "A Bader charge is not an oxidation state: in a salt it's usually smaller, and in an alloy it also counts how the atoms share the space.", "Our own script averages the atoms' charges, and gives any maximum of the density on a bond between two like atoms of a non-metal or metalloid to those atoms.", "Electrons between the atoms, as in an electride, count as an atom's unless the density has a maximum there.", "The values leave out spin–orbit coupling."], "values": {"mean_charges_e": {"Hf": 1.94, "Pd": -0.44, "Pt": -0.86}, "charges_of_unlike_sites_e": {"Pd1": -0.48, "Pd2": -0.42, "Pt1": -0.94, "Pt2": -0.82, "Pt3": -0.81}, "mean_basin_volumes_Å3": {"Hf": 11.8, "Pd": 16.0, "Pt": 18.6}}, "structure": {"cell": {"a": 3.993, "b": 4.018, "c": 7.94}, "sites": [["Hf", "2q", 0, 0, 0.2504], ["Pd", "1e", 0, 0.5, 0], ["Pd", "2t", 0.5, 0.5, 0.2491], ["Pt", "1b", 0.5, 0, 0], ["Pt", "1d", 0.5, 0, 0.5], ["Pt", "1g", 0, 0.5, 0.5]], "relaxed_in": "r²SCAN", "starting_structure": "a calculated one from the Open Quantum Materials Database"}, "ground_state": {"method": "r²SCAN", "program": "our DFT code", "energy_above_hull_meV_per_atom": 0, "magnetic_order": "none"}, "run_times": {"this_property": ["Our DFT code, r²SCAN single point with Bader charges (8 atoms, 700 k-points): 39 s on 4 vCPUs (AMD EPYC)."]}}